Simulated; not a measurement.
{"formula": "TiTaGaC", "space_group": "P-6m2", "property": "optical response and colour of a metal", "method": {"name": "r²SCAN", "program": "dft", "known_error": "In our tests on 21 metals, its reflectance near 633 nm missed the measured one by 4 percentage points in the median, but by 19 to 28 in copper, TiN and AuAl₂, and in an earlier test by 38 in VN."}, "notes": ["The spectrum is that of independent particles, without local fields or spin–orbit coupling. The free electrons' damping isn't calculated, but taken as 0.1 eV. The transitions between bands are smeared by 0.1 eV, and their lifetimes, which would smooth peaks and dips, are left out.", "A reflectance is a flat surface's at normal incidence, and the colour is that of its mirror reflection in daylight. They and ε are means over polarisations. The film is free-standing and has that mean ε, and the sunlight is AM1.5G. The sphere is far smaller than the wavelength, and a value for a range is a mean over photon energy. The dip is the lowest clear local minimum from 390 to 750 nm, and its place is only rough.", "The lowest plasmon is taken as the first energy at which ε₁ rises through zero with an ε₂ under 2, or under 5 if that zero is sharp. The strongest peak of energy loss can lie far higher. Over 8 eV ε₁ often grazes zero, so the plasmon can be many eV wide, and another zero could have counted. Its energy hasn't been tested against measurement."], "structure": {"cell": {"a": 3.074, "c": 13.503}, "sites": [["Ti", "2g", 0, 0, 0.3396], ["Ta", "2h", "1/3", "2/3", 0.1618], ["Ga", "1a", 0, 0, 0], ["Ga", "1d", "1/3", "2/3", 0.5], ["C", "2i", "2/3", "1/3", 0.2559]], "relaxed_in": "r²SCAN", "starting_structure": "a calculated one from the Open Quantum Materials Database"}, "values": {"unscreened_plasma_energy_of_free_electrons_eV": 3.3, "least_unscreened_plasma_energy_over_polarisations_eV": 2.57, "polarisation_of_plasmon_and_onset": "across c", "lowest_plasmon_eV": 20.17, "interband_onset_eV": null, "reflectance_percent": {"450 nm": 49, "550 nm": 45, "633 nm": 49, "650 nm": 49}, "permittivity_at_633_nm": {"ε1": 4.0, "ε2": 18}, "dip_in_reflectance": {"wavelength_nm": 540, "reflectance_percent": 44}, "interband_ε2": {"0.5 eV": 35, "0.75 eV": 37, "1 eV": 32, "1.25 eV": 30, "1.5 eV": 25, "2 eV": 17, "3 eV": 16, "5 eV": 15}, "colour_CIELAB": {"L*": 74, "a*": 4, "b*": -3, "C*": 4}, "sunlight_absorbed_by_an_opaque_piece_percent": 47, "daylight_through_a_10_nm_film_percent": 27, "width_of_hyperbolic_range_eV": 0.0, "absorption_of_a_small_sphere_in_water_um2_per_um3": {"400 to 700 nm": 12, "700 to 1350 nm": 4.9}, "mean_interband_ε2_from_800_to_2500_nm": 32}, "ground_state": {"method": "r²SCAN", "program": "dft", "energy_above_hull_meV_per_atom": 0, "magnetic_order": "none"}, "notes_on_the_results": {"notes": ["The free electrons' plasma energy is 3.30 eV (3.6 across c and 2.6 along c). The plasmon is given for light polarised across c, where the crystal conducts best. That polarisation's ε₁ first rises through zero at 0.54 eV, but with an ε₂ of 41 that is too damped to count as a plasmon. The lowest zero that is sharp, or has little loss, is the plasmon at 20.17 eV.", "Up to 8 eV, the mean ε₂ of the transitions between bands has a local peak of 15 at 4.9 eV. For light polarised across c, the ε₂ of the transitions between bands is already over 1 at 0.3 eV, the lowest energy that is looked at, so no onset is given. A clear window, in which it stays under 1 just above the plasmon, is looked for only where the plasmon lies under 5 eV.", "At 633 nm, depending on the polarisation, it reflects 50% across c and 47% along c, a contrast of 3 points.", "Between 0.5 and 5 eV, a small sphere of it in water absorbs with its most prominent peak at 4.28 eV, where its cross-section for each volume is 33 μm² per μm³ and ε is 1.4 + 11i for the polarisation that absorbs most. The sphere's plasmon needs ε₁ near −3.5 and a small ε₂.", "From 5.47 eV to 5.85 eV, ε₁ is negative for one polarisation and positive for another, and that is the widest of several such stretches. But to count as hyperbolic it has to be larger in size than ε₂ in both, and no such range is 0.05 eV wide. Within that stretch it comes nearest at 5.60 eV, where ε is −2.8 + 11i across c and 2.3 + 11i along c."]}, "run_times": {"this_property": ["r²SCAN single point with independent-particle optics (8 atoms, 784 k-points, 98 bands, k·p interpolation between the k-points): 67 s on 4 vCPUs (AMD EPYC)."]}}